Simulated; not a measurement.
{"formula": "ThNBr", "space_group": "P4/nmm", "property": "point defect", "of": {"defect": "Y on Th's site"}, "method": {"name": "HSE06 supercell at one k-point, with the atoms held where r²SCAN+rVV10 left them after a search in PBEsol, and corrected for its size", "program": "VASP 6.6.1, with our DFT code for the band gap and the permittivities, and pydefect 0.10.1 for the correction"}, "notes": ["Charges from +3 to −1 were calculated, in a supercell of 48 atoms whose images lie 11.2 Å apart. There, at one mean-value k-point, away from Γ, VASP relaxed 13 defect structures with PBEsol, and then, with r²SCAN+rVV10, the best at each charge that the defect held. A relaxation stops, often at its first step in the second functional, once it is predicted to gain under 4 meV more in the first or 8 meV in the second, and that gain is counted. One that runs out of steps may have up to 50 meV left. The size correction (after Kumagai and Oba) uses a static permittivity of 11 to 25 by axis.", "VASP then ran HSE06 on four of the defect's structures and on the perfect cell, with the atoms held. Those are the states that were stable in r²SCAN or might become so, and the hybrid hasn't tested any other charge. The valence-band top is the perfect cell's highest level, moved by r²SCAN's step from its k-point to the true top, and the gap of 3.6 eV is HSE06's by our DFT code. These values leave out spin–orbit coupling, which hardly changes the ground state's gap.", "This Y has no valence electron left to give once the defect's charge is −1, so at +3 the further holes are on the host's atoms. Only the nearest neighbours are listed, so longer bonds may be left out.", "The remaining notes are on the crystal's structure and ground state.", "The gap in r²SCAN+rVV10 is typically 20 to 30% too narrow, by our tests."], "caution": "Some of these results are doubtful; see the notes after them.", "structure": {"origin_choice": 2, "cell": {"a": 4.093, "c": 7.585}, "sites": [["Th", "2c", 0.25, 0.25, 0.1514], ["N", "2a", 0.75, 0.25, 0], ["Br", "2c", 0.25, 0.25, 0.6334]], "relaxed_in": "r²SCAN+rVV10", "starting_structure": "a calculated one from the Materials Project"}, "values": {"host_band_gap_eV": 3.63, "stable_charges": null, "transition_levels": [{"charges": "+3/-1", "above_valence_band_eV": null, "below_conduction_band_eV": null}]}, "ground_state": {"method": "r²SCAN+rVV10", "program": "our DFT code", "energy_above_hull_meV_per_atom": 0, "magnetic_order": "none"}, "notes_on_the_results": {"notes": ["As the Fermi level rises through the gap, the defect's charge seems to go from +3 to −1. (+3/−1) isn't settled: at a charge of 0, the search for a trapped hole found only one that has at most a quarter of its orbital on any one atom, and whose depth this method can't give. Such a carrier can still be a small polaron that one atom shares with its neighbours. By r²SCAN or r²SCAN+rVV10, with the self-interaction taken out, most that we examined had over two thirds of their orbital on seven atoms. Whatever that state's energy, the charges +1 and −1 cross 0.42 eV above the valence-band top and 3.21 eV below the conduction-band bottom, so the acceptor level is at least that deep. The charge of +3 may not be stable at all, since the state at a charge of 0 may lie lower.", "Counting from the valence-band top, the study from r²SCAN+rVV10's energies, in the same gap, has (+3/−1) unsettled at 0.88 eV.", "At a charge of −1, it has 4 N at 2.32 Å and 4 Br at 3.37 Å, where Th had 4 N at 2.35 Å and 4 Br at 3.32 Å. At a charge of +3, it has 4 N at 2.31 to 2.34 Å and 3 Br at 2.95 to 3.14 Å, where Th had 4 N at 2.35 Å and 4 Br at 3.32 Å (of which 1 Br is now 3.55 Å away), and lies 0.5 Å off the site, and 2 N atoms have moved 0.8 Å off their sites, and two N have formed a bond of 1.31 Å.", "At a charge of +3, HSE06 leaves a force of 2.7 eV/Å, net of any in the perfect cell, on an atom, so that state might gain up to some tenths of an eV by relaxing.", "Much of the conduction-band bottom lies on Th, whose 5f levels r²SCAN+rVV10 misplaces, so the defect's levels are less sure than usual.", "These further numbers aren't settled. By HSE06's own states, at +3, +2, +1 and −1, (+3/−1) lies 0.88 eV above the valence-band top.", "HSE06 often makes so wide a gap too narrow, by a few tenths of an eV or, in the widest, by over 2 eV, so levels may lie further from one edge or both than is given, and one just inside the true gap may be missed.", "The remaining notes are on the crystal's structure and ground state.", "The crystal's strongest bonds, judged by their lengths, formed layers before its relaxation, and now form a three-dimensional network."], "on_the_method": {"known_error": "Only two deep acceptors' levels were checked, which were 0.06 and 0.13 eV deeper than measured."}}, "run_times": {"this_property": ["Our DFT code, r²SCAN single point, 2 runs (6 atoms): 5 s (64 k-points) and 7 s (294 k-points) on 4 vCPUs (AMD EPYC).", "Our DFT code, r²SCAN single point with band energies, 2 runs (6 atoms, 64 k-points): 6 s (bands at 10 k-points) and 8 s (bands at 67 k-points) on 4 vCPUs (AMD EPYC).", "Our DFT code, HSE06 single point with band energies (6 atoms, 64 k-points, bands at 1 k-point): 24 s on 16 vCPUs (AMD EPYC).", "Our DFT code, r²SCAN single point with band energies (6 atoms, 144 k-points, bands at 4 k-points): 8 s on 4 vCPUs (AMD EPYC).", "Our DFT code, r²SCAN DFPT Γ-point phonons, permittivity and Born charges with their ground state (6 atoms, 64 k-points, further k-points of its own for the field's response): 33 s on 4 vCPUs (AMD EPYC).", "pydefect, finite-size charge corrections, 22 runs: 1 to 3 s each on 4 vCPUs, summing to 50 s.", "Its runs, timed or not, include those on the perfect crystal, and the semilocal search for the defect's structures."]}}